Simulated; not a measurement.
{"formula": "KF", "space_group": "Fm-3m", "property": "the elastic constants, and the bulk, shear and Young's moduli", "method": {"name": "small strains, starting from the crystal as relaxed in AM05", "program": "VASP 6.6.1", "run_in": "AM05", "as_run": ["VASP strained the relaxed crystal, in AM05."], "in_general": "The cell is strained slightly along each independent direction, its atoms are relaxed, and the elastic constants are read from the stresses, in the ground state's own method and magnetic order. The moduli are Hill's means for a dense polycrystal at 0 K. They say how a perfect crystal gives at first, and nothing of when it yields or breaks. Our DFT code, VASP or ABINIT gives the forces and stresses, and our own scripts fit the constants to them. Outside our DFT code they also relax the atoms, and they correct VASP's stress for its cutoff."}, "notes": ["VASP strained the relaxed crystal, in AM05."], "values": {"bulk_modulus_in_GPa": 29, "shear_modulus_in_GPa": 17, "Young's_modulus_in_GPa": 42}, "structure": {"cell": {"a": 5.373}, "sites": [["K", "4a", 0, 0, 0], ["F", "4b", 0.5, 0.5, 0.5]], "relaxed_in": "AM05", "starting_structure": "a measured one from the Crystallography Open Database"}, "notes_on_the_results": {"notes": ["Elastic constants in GPa (atoms relaxed under strains of about 1%): C₁₁ = 58.3, C₁₂ = 14.0, C₄₄ = 14.2.", "A polycrystal, by Hill's mean: bulk modulus 28.8 GPa, shear modulus 16.9 GPa, Young's modulus 42.5 GPa, Poisson's ratio 0.25."]}, "run_times": {"this_calculation": ["The learned potential PET-OMat, finite-difference Hessian to precondition DFT's relaxation, 2 runs (2 atoms): 1 s each on 4 vCPUs (AMD EPYC).", "VASP, AM05 relaxation in a fixed cell for the elastic constants, 2 runs (2 atoms, 8×8×8 k-mesh, 1 step): 14 to 15 s each on 16 vCPUs.", "Together these used 7.9 vCPU-minutes."]}}